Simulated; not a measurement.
{"formula": "BaTi2As2O", "space_group": "P4/mmm", "property": "surface energy and work function", "of": {"face": "(1 0 0)", "termination": "half a plane of TiAs2, with BaTiO at 2.02 Å beneath it as cut"}, "method": {"name": "r²SCAN on a slab", "program": "dft", "known_error": "In our r²SCAN tests on four faces of Fe and Ni, work functions were 0.25 to 1.0 eV too low, and Fe's mean surface energy matched measurement; other magnets' are untested."}, "notes": ["Those differ slightly, which adds to the error of any difference between the runs, and can by itself fail a check.", "The slab was started in the crystal's magnetic order, and no other was tried at the face.", "The surface stress is rough: in our test on one face of a metal, it went from 0.8 to 1.9 N/m with the mesh and the thickness.", "The moments are sizes, for each element's outermost atoms, however deep those lie. Each is within a sphere whose radius is about 0.4 of its atom's shortest bond, so a change in that bond at the face changes the value by that alone.", "The cut leaves half of one plane on each side, and a face that ends in a whole plane can have very different values.", "The cut breaks 13.4 Ba–As (3.44 to 3.45 Å), 6.7 Ti–As (2.68 to 2.71 Å), 6.7 Ti–Ti (2.82 to 2.89 Å) and 3.3 Ti–O (2.02 Å) bonds per nm², for the two new faces together.", "The slab is bare and stoichiometric. A learned potential (PET-OMat) chose its cut and starting positions, from which r²SCAN relaxed it. A reconstruction may have been missed, and no other thickness was tried.", "The remaining notes are on the crystal's structure and ground state.", "r²SCAN can give a metal moments that are too large, or that the real one lacks, and can choose the wrong order."], "caution": "The crystal's structure or ground state is in some doubt; see the notes after the results.", "values": {"surface_energy_J_per_m2": 1.08, "work_function_eV": 3.89, "tensile_surface_stress_averaged_over_directions_N_per_m": 0.7, "outer_atoms_move_out_from_slab_middle_A": {"As": -0.11, "Ti": -0.18}, "moment_within_spheres_of_topmost_atoms_μB": {"Ti": 0.21}, "their_moment_within_spheres_in_the_crystal_μB": {"Ti": 0.44}}, "structure": {"cell": {"a": 4.043, "c": 7.396}, "sites": [["Ba", "1a", 0, 0, 0], ["Ti", "2e", 0, 0.5, 0.5], ["As", "2h", 0.5, 0.5, 0.2591], ["O", "1b", 0, 0, 0.5]], "relaxed_in": "r²SCAN", "starting_structure": "a calculated one from the Materials Project", "slab": {"atoms": 72, "thickness_A": 12.1, "surface_cell": {"a": 8.09, "b": 14.79, "gamma": 90.0}}}, "ground_state": {"method": "r²SCAN", "program": "dft", "energy_above_hull_meV_per_atom": 0, "magnetic_order": "antiferromagnetic"}, "notes_on_the_results": {"notes": ["Another cut of this face gives 1.26 J/m², as the mean of its two sides.", "The remaining notes are on the crystal's structure and ground state.", "In its magnetic order, a distortion shifts atoms by up to 0.03 Å, which is averaged out in the structure that is given.", "The ground state's bands, in r²SCAN, touch or overlap only slightly, and that functional can close a real gap."]}, "run_times": {"this_property": ["The learned potential PET-OMat, first guess at the structure, which DFT may not use (24 atoms): 11 s on 4 vCPUs (AMD EPYC).", "The learned potential PET-OMat, screening and relaxations of candidate slabs, 3 runs (at most 96 atoms): from 65 s to 3.1 min (both of those: 1 face) on 16 vCPUs, summing to 6.6 min.", "r²SCAN relaxation in a fixed cell, 4 runs (spin-polarised, cell with vacuum): from 51 s (48 atoms, 25 k-points, 4 steps) to 10 min (72 atoms, 15 k-points, 14 steps) on 16 vCPUs (AMD EPYC), summing to 22 min.", "r²SCAN single point, 6 runs (spin-polarised): from 52 s (48 atoms, 49 k-points, cell with vacuum) to 17 min (72 atoms, 28 k-points, cell with vacuum) on 16 vCPUs (AMD EPYC), summing to 29 min.", "r²SCAN single point (24 atoms, 476 k-points, spin-polarised): 45 min on 16 vCPUs (AMD EPYC).", "Together these used 28 vCPU-hours.", "These runs were for 4 cuts of its faces together."]}}